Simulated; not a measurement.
{"formula": "K2OsCOBr5", "space_group": "Pnma", "property": "altermagnetism and spin splitting", "method": {"name": "r²SCAN+rVV10", "program": "dft", "known_error": "Its classing of a given order agreed with a second analysis for all 137 antiferromagnets in our tests, so it is as sure as the calculated order and structure."}, "notes": ["The values leave out spin–orbit coupling.", "The remaining notes are on the crystal's structure and ground state.", "A measured crystal that otherwise matches it is reported with a distortion to a lower symmetry, which the calculated one lacks.", "Without a U, the gap in r²SCAN+rVV10 of a compound with moments on an open d shell can be several times too narrow.", "With spin–orbit coupling a gap in r²SCAN+rVV10 is usually too narrow, so it needn't be nearer the real one than the gap without.", "The magnetic orders were compared without spin–orbit coupling, which is strong on Os, and can change which is lowest.", "r²SCAN+rVV10 can choose the wrong magnetic order, or give one to a crystal that really has none."], "caution": "The crystal's structure or ground state is in some doubt; see the notes after the results.", "values": {"is_altermagnet": false, "largest_spin_moment_within_a_sphere_μB": 0.42, "best_other_order_less_best_altermagnet_meV_per_magnetic_atom": -3.3}, "structure": {"cell": {"a": 13.989, "b": 10.606, "c": 7.234}, "sites": [["K", "8d", 0.1423, 0.001, 0.1715], ["Os", "4c", 0.1135, 0.25, 0.6854], ["C", "4c", 0.0185, 0.25, 0.513], ["O", "4c", 0.4637, 0.25, 0.1063], ["Br", "4c", 0.0041, 0.25, 0.9623], ["Br", "4c", 0.2322, 0.25, 0.4251], ["Br", "4c", 0.2586, 0.25, 0.9112], ["Br", "8d", 0.1141, 0.014, 0.6941]], "relaxed_in": "r²SCAN+rVV10", "starting_structure": "a measured one from the Crystallography Open Database"}, "ground_state": {"method": "r²SCAN+rVV10", "program": "dft", "energy_above_hull_meV_per_atom": 0, "magnetic_order": "antiferromagnetic"}, "notes_on_the_results": {"notes": ["In the calculated order, spins are opposed in all of the Os–Os pairs at 6.74 Å and in all at 7.06 Å. The real crystal's pattern can be another.", "It isn't an altermagnet, since an inversion takes one spin's atoms to the other's, which makes the two spins' bands the same at every k-point. Of the orders that were searched, the best altermagnet lies 3.3 meV per Os higher. That compares the best order of each sort on the structure and k-points of the search's rougher runs, and so leaves out what each gains by relaxing.", "The remaining notes are on the crystal's structure and ground state.", "The crystal's relaxation began in space group Pna2_1 with 40 atoms in the primitive cell, and ended within 0.03 Å of the higher symmetry of space group Pnma.", "The ground state's band edges weren't searched for again with spin–orbit coupling, so its gap with that may be too wide."]}}